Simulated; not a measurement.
{"material": "amorphous SiO₂/largely crystalline HfO₂ with an oxide layer of 75% Sc and 25% In", "family": "dipole layers between amorphous silica and largely crystalline hafnia", "design": {"dopant": "Sc", "codopant": "In", "share": 25}, "added_cations_1e14_per_cm2": {"In": 1.81, "Sc": 5.44}, "method": "Learned potentials made this structure. NEP89 quenched the two films, and PET-MAD relaxed them, and then, with every mass set to 25 u, melted the middle of the stack at 5000 K, held it at 3200 K for 4.5 ps, cooled it to 1400 K in 9 ps and then to 100 K, and relaxed it. r²SCAN at 500 eV (PAW, Γ point, dipole correction) then relaxed it for up to 12 steps, towards 0.12 eV/Å. Atoms tagged 0 stayed where the potentials put them, and those tagged 2 moved as one body. The undoped stacks' and crystalline oxides' values were calculated beforehand in the DFT code, with the same PAW files. A threshold shift is the vacuum step of a blank, which is the same stack with a layer of HfO₂, less this stack's.", "check_against_measurements": "This method missed its check: for six elements, differences between mean shifts were 0.32 V off, where 0.25 was allowed and predicting no change gives 0.44. That supports a large change's direction, and not its size. The other quantities are unchecked. No measured shift was compared for In. Measured with Sc alone, in other stacks: −0.05 V for a whole film of its oxide, with fixed charge taken out (Adachi et al., ECS Transactions 11(4), 157, 2007).", "limits": "There is no silicon channel, gate metal or fixed charge, and the layer was put at the interface by hand. The potentials have no explicit long-range electrostatics. PET-MAD's energies favour large dipoles more than r²SCAN's do, so it probably exaggerates differences between layers. The slab's free faces can set its gap. The melt's height is fixed by an assumed volume for each oxide, which the added thickness mostly repeats.", "note": "This is one small glass. Its step scatters from glass to glass by 0.6 to 1.2 V, depending on the layer, so only the mean of many is a prediction. A state's shares are as the DFT code divides it among the atoms, and another division would give other shares.", "zero_of_the_shifts": "The blank only adds HfO₂ to HfO₂, which should shift nothing, yet its vacuum step lies 0.26 ± 0.05 V from that of the stack with no layer, for an unknown cause. So the zero of these shifts is unsure by about that much, and those from the blank were mostly more negative than the measured ones. This layer's mean shift is negative from the blank and positive from the stack with no layer, so the calculation doesn't show which way it moves a threshold.", "threshold_shift_of_all_cells_V": {"mean": -0.006, "standard_error": 0.071, "cells": 124, "mean_from_the_stack_with_no_layer": 0.261}, "r2SCAN": {"vacuum_step_hafnia_less_silica_eV": 0.4, "slab_gap_eV": 1.612, "highest_filled_state_shares": {"O": 0.94, "Si": 0.0, "Hf": 0.05, "In": 0.0, "Sc": 0.01}, "lowest_empty_state_shares": {"O": 0.52, "Si": 0.48, "Hf": 0.0, "In": 0.0, "Sc": 0.0}, "threshold_shift_V": -1.407, "largest_force_left_eV_per_angstrom": 0.096, "dopants": {"In": {"effective_coordination_number": 4.52, "oxygen_bond_angstrom": 2.108, "share_of_its_oxygens_on_Si": 0.44, "share_of_its_oxygens_on_Hf": 0.56}, "Sc": {"effective_coordination_number": 4.84, "oxygen_bond_angstrom": 2.054, "share_of_its_oxygens_on_Si": 0.27, "share_of_its_oxygens_on_Hf": 0.81}}, "Si_O_Si_bridges": 43, "oxygens_on_one_Si": 9, "O_O_bonds": 0}, "structure_from_the_learned_potentials": {"cell_angstrom": [10.5, 10.5, 29.0], "elements": "O Si O Si O O O O O O Si O Si O O O O Si O Si O O O Si O O Si O O O O Si Si Si O O Si O Si O O O O O O O Si Si Si O Si O Si Si O Si O O O O Si O Si Si O O O O O O Si O O Hf O O Hf Hf Hf Hf O Hf O O Hf O Hf Hf Hf Hf O Hf O O O Hf O O Hf Hf O O O O O O O O O O O Hf Hf O O O O O Hf O Hf Hf O Hf Hf O O O Hf O O O O O O O Hf O O O O O O O O O In Sc O Sc O Sc O O Sc O O Sc O In Sc O O O", "tags": "01110011101001001010010001100110000011100011000111010000011110111111101121121222211212222111122112211222212212121121222121121112222112111112121111111111111111111111", "positions_angstrom": [[3.092, 1.121, 7.724], [0.55, 9.448, 10.49], [5.147, 6.15, 10.099], [6.678, 9.396, 11.274], [2.183, 6.984, 5.933], [3.866, 6.94, 7.973], [1.845, 2.076, 9.877], [10.084, 8.305, 9.828], [3.481, 1.537, 11.897], [9.058, 6.115, 8.642], [5.015, 1.121, 12.36], [5.565, 9.463, 7.566], [1.804, 0.98, 8.689], [1.277, 8.802, 11.76], [3.583, 2.873, 5.91], [0.832, 9.074, 6.571], [9.858, 3.336, 10.469], [8.568, 6.41, 7.132], [1.678, 10.034, 9.48], [7.041, 9.083, 8.127], [3.903, 4.361, 8.207], [0.368, 8.594, 16.398], [1.005, 6.893, 8.244], [4.42, 4.039, 6.693], [9.868, 6.897, 6.242], [6.233, 7.906, 11.766], [8.845, 3.468, 11.871], [9.535, 0.22, 5.563], [8.294, 2.97, 8.192], [0.947, 1.622, 12.456], [5.57, 0.114, 11.179], [8.001, 0.454, 6.096], [0.483, 0.132, 6.298], [3.167, 1.306, 6.119], [6.786, 10.088, 5.358], [8.024, 4.979, 6.509], [1.707, 5.41, 11.317], [8.166, 4.114, 15.465], [9.423, 4.669, 14.62], [7.524, 7.674, 7.373], [7.779, 2.079, 5.917], [0.487, 0.898, 7.745], [7.14, 9.087, 9.72], [0.248, 5.815, 10.629], [7.997, 10.326, 7.625], [5.934, 3.531, 6.899], [3.774, 6.914, 6.329], [8.615, 3.724, 9.556], [2.097, 2.269, 11.496], [5.217, 0.162, 13.718], [7.532, 3.424, 6.841], [3.741, 7.866, 11.805], [3.947, 5.738, 9.08], [5.308, 9.598, 5.968], [4.627, 8.132, 5.617], [0.841, 7.464, 6.72], [4.285, 0.281, 5.551], [7.606, 3.965, 10.785], [7.779, 9.869, 12.35], [10.032, 0.084, 11.014], [10.006, 0.844, 12.446], [4.343, 5.45, 5.865], [10.397, 6.792, 9.41], [5.024, 6.845, 11.624], [9.172, 4.553, 12.965], [1.845, 6.381, 12.614], [1.932, 3.876, 11.739], [2.681, 5.708, 10.074], [8.806, 1.977, 12.443], [1.712, 0.873, 5.486], [2.352, 7.961, 12.634], [5.779, 2.491, 12.7], [3.735, 3.113, 21.635], [6.108, 8.404, 17.198], [2.274, 4.832, 16.381], [8.936, 8.359, 23.59], [1.334, 8.312, 18.226], [10.232, 3.108, 23.218], [2.321, 8.36, 22.117], [4.984, 3.108, 23.22], [6.456, 10.108, 21.828], [6.591, 1.196, 17.659], [7.891, 6.954, 17.632], [8.985, 6.607, 21.632], [8.76, 10.278, 19.529], [8.935, 1.361, 23.59], [10.232, 6.608, 23.218], [10.234, 10.107, 23.219], [7.569, 1.358, 22.114], [1.997, 2.908, 15.664], [4.986, 8.433, 19.113], [3.906, 2.884, 19.268], [8.029, 4.853, 19.937], [8.984, 10.107, 21.633], [3.686, 8.361, 23.593], [6.118, 4.51, 17.422], [5.271, 4.881, 15.64], [3.686, 4.865, 23.594], [2.32, 4.861, 22.118], [4.035, 6.527, 19.433], [2.727, 6.782, 17.898], [0.877, 4.858, 23.64], [3.686, 1.362, 23.592], [8.936, 4.86, 23.591], [1.207, 6.61, 21.829], [2.657, 0.846, 15.226], [8.986, 3.109, 21.632], [6.129, 8.358, 23.638], [5.05, 4.644, 19.289], [6.458, 3.108, 21.829], [10.314, 1.522, 20.036], [4.984, 10.108, 23.219], [0.982, 1.162, 18.471], [8.054, 8.349, 20.06], [6.128, 1.358, 23.641], [7.519, 1.303, 15.781], [1.207, 3.109, 21.831], [1.207, 10.11, 21.83], [7.57, 4.858, 22.114], [0.501, 1.401, 16.447], [2.319, 1.36, 22.118], [8.78, 6.622, 19.433], [4.569, 8.061, 15.815], [7.569, 8.359, 22.115], [3.829, 10.051, 19.515], [2.556, 4.876, 19.862], [7.498, 8.679, 15.57], [3.735, 10.11, 21.634], [4.983, 6.608, 23.218], [6.456, 6.608, 21.828], [3.736, 6.611, 21.634], [5.066, 2.826, 17.479], [7.267, 9.84, 18.193], [0.878, 8.359, 23.642], [9.861, 0.051, 13.858], [2.544, 1.301, 19.984], [8.92, 2.929, 19.486], [5.034, 1.136, 19.288], [9.718, 6.203, 14.937], [0.878, 1.358, 23.642], [2.343, 2.749, 17.9], [6.128, 4.857, 23.64], [2.526, 8.295, 20.004], [0.073, 9.657, 18.969], [5.279, 6.436, 17.668], [5.291, 10.335, 16.755], [0.968, 10.159, 15.128], [4.998, 4.01, 13.769], [7.573, 3.176, 17.866], [4.056, 9.945, 15.165], [2.432, 8.711, 14.074], [9.138, 2.504, 16.393], [0.098, 3.566, 15.024], [2.446, 10.068, 17.99], [1.399, 4.89, 18.181], [8.98, 1.22, 18.004], [10.287, 3.648, 18.165], [3.83, 6.235, 16.13], [3.252, 3.377, 14.273], [7.414, 10.374, 14.298], [9.088, 7.597, 16.093], [4.987, 5.682, 12.717], [0.119, 6.637, 18.664], [7.577, 1.411, 20.039]]}, "structure_after_r2SCAN": {"cell_angstrom": [10.5, 10.5, 29.0], "elements": "O Si O Si O O O O O O Si O Si O O O O Si O Si O O O Si O O Si O O O O Si Si Si O O Si O Si O O O O O O O Si Si Si O Si O Si Si O Si O O O O Si O Si Si O O O O O O Si O O Hf O O Hf Hf Hf Hf O Hf O O Hf O Hf Hf Hf Hf O Hf O O O Hf O O Hf Hf O O O O O O O O O O O Hf Hf O O O O O Hf O Hf Hf O Hf Hf O O O Hf O O O O O O O Hf O O O O O O O O O In Sc O Sc O Sc O O Sc O O Sc O In Sc O O O", "tags": "01110011101001001010010001100110000011100011000111010000011110111111101121121222211212222111122112211222212212121121222121121112222112111112121111111111111111111111", "positions_angstrom": [[3.092, 1.121, 7.724], [0.564, 9.457, 10.418], [5.179, 6.139, 10.048], [6.666, 9.343, 11.208], [2.183, 6.984, 5.933], [3.866, 6.94, 7.973], [1.799, 2.093, 9.841], [10.064, 8.35, 9.738], [3.486, 1.475, 11.73], [9.058, 6.115, 8.642], [5.01, 1.041, 12.217], [5.565, 9.463, 7.566], [1.804, 0.98, 8.689], [1.246, 8.76, 11.684], [3.583, 2.873, 5.91], [0.832, 9.074, 6.571], [9.818, 3.488, 10.418], [8.568, 6.41, 7.132], [1.728, 10.012, 9.432], [7.041, 9.083, 8.127], [3.903, 4.361, 8.207], [0.479, 8.582, 16.038], [1.005, 6.893, 8.244], [4.42, 4.039, 6.693], [9.868, 6.897, 6.242], [6.247, 7.873, 11.768], [8.71, 3.492, 11.757], [9.535, 0.22, 5.563], [8.294, 2.97, 8.192], [0.962, 1.619, 12.413], [5.508, -0.01, 11.052], [8.001, 0.454, 6.096], [0.483, 0.132, 6.298], [3.167, 1.306, 6.119], [6.786, 10.088, 5.358], [8.024, 4.979, 6.509], [1.713, 5.418, 11.296], [8.164, 4.247, 15.454], [9.367, 4.703, 14.461], [7.524, 7.674, 7.373], [7.779, 2.079, 5.917], [0.487, 0.898, 7.745], [7.158, 8.984, 9.69], [0.259, 5.893, 10.648], [7.997, 10.326, 7.625], [5.934, 3.531, 6.899], [3.774, 6.914, 6.329], [8.606, 3.876, 9.468], [2.11, 2.273, 11.456], [5.244, 0.148, 13.603], [7.532, 3.424, 6.841], [3.732, 7.892, 11.603], [3.947, 5.738, 9.08], [5.308, 9.598, 5.968], [4.627, 8.132, 5.617], [0.841, 7.464, 6.72], [4.285, 0.281, 5.551], [7.515, 4.002, 10.637], [7.81, 9.897, 12.165], [10.084, 0.146, 10.873], [10.002, 0.876, 12.314], [4.343, 5.45, 5.865], [10.401, 6.826, 9.414], [5.013, 6.864, 11.55], [8.852, 4.582, 12.873], [1.917, 6.383, 12.578], [1.884, 3.875, 11.656], [2.676, 5.707, 10.045], [8.8, 1.994, 12.29], [1.712, 0.873, 5.486], [2.396, 7.962, 12.515], [5.841, 2.402, 12.419], [3.93, 2.995, 21.179], [6.274, 8.27, 16.898], [2.342, 4.807, 15.901], [9.13, 8.241, 23.133], [1.543, 8.206, 17.798], [10.427, 2.99, 22.761], [2.516, 8.242, 21.66], [5.179, 2.99, 22.763], [6.651, 9.99, 21.371], [6.698, 1.121, 17.519], [8.059, 6.9, 17.248], [9.179, 6.489, 21.175], [9.006, 10.136, 19.101], [9.13, 1.243, 23.133], [10.427, 6.49, 22.761], [10.428, 9.989, 22.762], [7.764, 1.24, 21.658], [2.021, 2.885, 15.27], [5.215, 8.269, 18.79], [4.047, 2.842, 18.86], [8.212, 4.746, 19.501], [9.179, 9.989, 21.176], [3.881, 8.243, 23.136], [6.359, 4.382, 16.952], [5.345, 4.713, 15.258], [3.881, 4.747, 23.137], [2.515, 4.743, 21.662], [4.255, 6.387, 19.016], [2.936, 6.664, 17.479], [1.071, 4.74, 23.183], [3.881, 1.244, 23.136], [9.13, 4.742, 23.134], [1.402, 6.492, 21.372], [2.762, 0.864, 14.88], [9.181, 2.991, 21.175], [6.324, 8.24, 23.181], [5.25, 4.546, 18.878], [6.652, 2.99, 21.372], [10.557, 1.445, 19.657], [5.178, 9.99, 22.762], [1.142, 1.053, 18.05], [8.274, 8.229, 19.612], [6.323, 1.24, 23.184], [7.544, 1.291, 15.547], [1.401, 2.991, 21.374], [1.402, 9.992, 21.373], [7.765, 4.74, 21.658], [0.619, 1.408, 16.011], [2.514, 1.242, 21.662], [8.986, 6.497, 19.006], [4.728, 8.013, 15.503], [7.764, 8.241, 21.658], [4.049, 9.958, 18.985], [2.75, 4.746, 19.419], [7.554, 8.613, 15.227], [3.93, 9.992, 21.178], [5.178, 6.49, 22.761], [6.651, 6.49, 21.371], [3.93, 6.493, 21.177], [5.236, 2.714, 17.11], [7.528, 9.749, 17.748], [1.072, 8.241, 23.185], [9.848, 0.033, 13.682], [2.718, 1.151, 19.492], [9.151, 2.833, 19.091], [5.211, 1.114, 19.055], [9.835, 6.204, 14.64], [1.072, 1.24, 23.185], [2.467, 2.715, 17.459], [6.323, 4.739, 23.183], [2.722, 8.248, 19.532], [0.34, 9.567, 18.592], [5.496, 6.298, 17.228], [5.283, 10.206, 16.777], [1.074, 10.162, 14.808], [5.009, 3.916, 13.447], [7.716, 2.976, 17.587], [4.104, 9.937, 15.124], [2.531, 8.718, 13.927], [9.219, 2.41, 16.076], [0.015, 3.544, 14.688], [2.65, 9.941, 17.427], [1.557, 4.83, 17.746], [9.352, 1.114, 17.628], [10.405, 3.658, 17.748], [3.992, 6.162, 15.712], [3.265, 3.269, 13.833], [7.443, 10.362, 14.11], [9.208, 7.638, 15.747], [4.863, 5.713, 12.631], [0.312, 6.564, 18.225], [7.785, 1.262, 19.564]]}, "run_times": ["melt and quench of 2 cells with the learned potential PET-MAD, 64 runs (164 atoms): 2,433 to 5,319 s each on 4 vCPUs (AMD EPYC, Intel Xeon).", "r²SCAN relaxation, 126 runs (164 atoms): 102 to 1,076 s each on 16 vCPUs (AMD EPYC, Intel Xeon).", "HSE06 single point, 4 runs (164 atoms): 652 to 1,494 s each on 16 vCPUs (AMD EPYC, Intel Xeon)."]}